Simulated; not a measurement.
{"formula": "SnO2", "space_group": "Pbcn", "property": "Seebeck coefficient against doping and temperature", "of": {"carriers": "electrons"}, "method": {"name": "Boltzmann equation at a constant relaxation time, on r²SCAN's bands with spin–orbit coupling", "program": "The DFT code and BoltzTraP2 26.3.1"}, "notes": ["BoltzTraP2 interpolated the bands from 338 k-points that symmetry leaves distinct, and misses further points near the edges by about 2 meV.", "Each mass is that of one parabolic band with as many electrons and the same conductivity or Seebeck coefficient.", "The values without an axis are for grains of all orientations side by side.", "While one sign of carrier conducts, the coefficient depends on how the relaxation time changes with energy, and not on its length. The second set of values has scattering in proportion to the density of states, which in doped crystals missed measurements by more, nearly always falling short, and sometimes had the wrong sign.", "The highest power factor is sought among the dopings of 10¹⁷ to 10²¹ per cm³ that give the coefficient the carriers' own sign, and leave the Fermi level within 0.5 eV of the gap.", "Doping only moves the Fermi level in the static crystal's bands, which is crude at 10²¹ per cm³. Phonon drag and polarons are left out, and whether the crystal can be so doped or so heated isn't calculated.", "The remaining notes are on the crystal's structure and ground state.", "The gap of an oxide of Zn, Cd, In or tetravalent Sn in r²SCAN is often half the real one."], "caution": "Some of these results are doubtful; see the notes after them.", "structure": {"cell": {"a": 4.731, "b": 5.745, "c": 5.239}, "sites": [["Sn", "4c", 0, 0.1651, 0.25], ["O", "8d", 0.2298, 0.1077, 0.5789]], "relaxed_in": "r²SCAN", "starting_structure": "a calculated one from the Open Quantum Materials Database"}, "values": {"net_doping_per_cm3": [1e+18, 1e+19, 1e+20, 1e+21], "seebeck_coefficient_microvolt_per_K": {"300 K": [-294, -121, -31, null], "600 K": [-384, -196, -62, null], "900 K": [-438, -245, -90, null]}, "seebeck_coefficient_with_scattering_by_density_of_states_microvolt_per_K": {"300 K": [-246, -86, -16, null], "600 K": [-334, -150, -33, null], "900 K": [-385, -195, -52, null]}, "seebeck_coefficient_by_axis_microvolt_per_K": {"a": {"300 K": [-294, -121, -31, null], "600 K": [-384, -195, -61, null], "900 K": [-437, -245, -89, null]}, "b": {"300 K": [-294, -121, -31, null], "600 K": [-384, -196, -62, null], "900 K": [-438, -245, -90, null]}, "c": {"300 K": [-294, -121, -31, null], "600 K": [-384, -196, -62, null], "900 K": [-438, -246, -90, null]}}, "conductivity_over_relaxation_time_1e18_per_ohm_m_s": {"300 K": [0.13, 1.3, 11, null], "600 K": [0.13, 1.2, 11, null], "900 K": [0.12, 1.2, 11, null]}, "conductivity_over_relaxation_time_by_axis_1e18_per_ohm_m_s": {"a": {"300 K": [0.13, 1.2, 11, null], "600 K": [0.12, 1.2, 11, null], "900 K": [0.12, 1.2, 10, null]}, "b": {"300 K": [0.13, 1.3, 11, null], "600 K": [0.13, 1.2, 11, null], "900 K": [0.12, 1.2, 11, null]}, "c": {"300 K": [0.13, 1.3, 12, null], "600 K": [0.13, 1.3, 11, null], "900 K": [0.12, 1.2, 11, null]}}, "fermi_level_above_the_conduction_band_bottom_eV": {"300 K": [-0.02, 0.07, 0.34, null], "600 K": [-0.1, 0.04, 0.33, null], "900 K": [-0.2, 0.0, 0.32, null]}, "conductivity_mass_in_electron_masses": {"300 K": [0.22, 0.22, 0.25, null], "600 K": [0.22, 0.23, 0.26, null], "900 K": [0.23, 0.24, 0.26, null]}, "seebeck_mass_in_electron_masses": {"300 K": [0.21, 0.21, 0.22, null], "600 K": [0.21, 0.21, 0.23, null], "900 K": [0.22, 0.22, 0.23, null]}, "highest_power_factor_over_relaxation_time_1e10_W_per_m_K2_s": {"300 K": 1.9, "600 K": 5.2, "900 K": 9.4}, "doping_at_that_power_factor_per_cm3": {"300 K": 8e+18, "600 K": 2e+19, "900 K": 5e+19}, "seebeck_coefficient_at_that_power_factor_microvolt_per_K": {"300 K": -133, "600 K": -133, "900 K": -133}, "gap_of_these_bands_eV": 2.07}, "ground_state": {"method": "r²SCAN", "program": "dft", "energy_above_hull_meV_per_atom": 17, "magnetic_order": "none"}, "notes_on_the_results": {"notes": ["The bands have a gap of 2.07 eV, against a gap of 2.07 eV without spin–orbit coupling.", "Within 0.3 eV of their bottom, the conduction bands have minima at Γ (one valley).", "A null Seebeck coefficient at one doping is where the Fermi level would lie over 0.5 eV beyond the gap, which wasn't calculated.", "The remaining notes are on the crystal's structure and ground state.", "The crystal lies 17 meV per atom above another structure of this formula, one from the Materials Project in space group P4_2/mnm."], "on_the_method": {"known_error": "In our only tests with gaps over 1 eV in r²SCAN, on three oxides and TiCoSb, whose gaps reach 2.2 eV, it fell short of all 14 measured coefficients, typically by a third."}}, "run_times": {"this_property": ["r²SCAN+SOC single point with band energies, 3 runs (12 atoms, 72 k-points): from 12 s (bands at 63 k-points) to 27 s (bands at 248 k-points) on 16 vCPUs (AMD EPYC), summing to 51 s.", "BoltzTraP2, band interpolation and Boltzmann transport (12 atoms, 12 bands, 338 irreducible k-points): 7 s on 4 vCPUs (Intel Xeon).", "BoltzTraP2, band interpolation and search for valleys (12 atoms, 12 bands, 338 irreducible k-points): 4 s on 4 vCPUs (Intel Xeon).", "Together these used 14 vCPU-minutes."]}}